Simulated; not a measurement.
{"formula": "Cs3As2Cl9", "space_group": "P-3m1", "property": "band gap", "method": {"name": "HSE06, without phonons or spin–orbit coupling, but for the values that name the coupling", "program": "dft", "known_error": "In our tests on 150 semiconductors to which it gave 1 to 4 eV, HSE06 missed the measured gap by 0.3 eV on average, and was up to about 1 eV too narrow in ionic ones."}, "values": {"band_gap_eV": 3.2, "gap_type": "direct", "valence_top_at": "Γ", "conduction_bottom_at": "Γ", "least_direct_gap_eV": 3.2, "band_gap_with_spin_orbit_eV": 3.18}, "structure": {"cell": {"a": 7.312, "c": 8.916}, "sites": [["Cs", "1a", 0, 0, 0], ["Cs", "2d", "1/3", "2/3", 0.3238], ["As", "2d", "1/3", "2/3", 0.8123], ["Cl", "3e", 0.5, 0, 0], ["Cl", "6i", 0.1782, 0.8218, 0.6696]], "relaxed_in": "r²SCAN+rVV10", "starting_structure": "a calculated one, made by putting other elements into a structure from the Materials Project or the Crystallography Open Database and relaxing it with the learned potential PET-OMat"}, "ground_state": {"method": "r²SCAN+rVV10", "program": "dft", "energy_above_hull_meV_per_atom": 0, "band_gap_eV": 2.65, "magnetic_order": "none"}, "notes_on_the_results": {"notes": ["The gap with spin–orbit coupling is HSE06's, less the 0.02 eV that the coupling takes from the gap in r²SCAN on this structure."]}, "run_times": {"this_property": ["HSE06 single point with band energies (14 atoms, 36 k-points, bands at 3 k-points): 27 s on 16 vCPUs (Intel Xeon).", "r²SCAN single point, 2 runs (14 atoms): 12 s (36 k-points) and 19 s (5×5×5 k-mesh) on 4 vCPUs (Intel Xeon).", "r²SCAN single point with band energies, 3 runs (14 atoms, 36 k-points): from 16 s (bands at 14 k-points) to 35 s (bands at 24 k-points) on 4 vCPUs (Intel Xeon), summing to 67 s.", "r²SCAN+SOC single point with band energies (14 atoms, 36 k-points, with a search for the band edges over many further k-points): 13 s on 16 vCPUs (Intel Xeon).", "Together these used 17 vCPU-minutes.", "Of these, the runs added for a study of the band edges with spin–orbit coupling (methods run: r²SCAN, r²SCAN+SOC) used 10 vCPU-minutes.", "A calculation may also rest on runs that weren't added for it."]}}